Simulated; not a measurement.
{"formula": "LiFe2Br6", "space_group": "C2/c", "property": "effective masses", "method": {"name": "r²SCAN+U+rVV10 without spin–orbit coupling or phonons, as the bare bands' conductivity masses, averaged over each edge's carriers at 300 K", "program": "The DFT code and BoltzTraP2 26.3.1"}, "notes": ["A carrier's mass is the harmonic mean over directions.", "The distance to the next band is the least at one k-point, among the states within 0.1 eV of the edge.", "The moments are held in their order, which a real crystal may have lost at 300 K. Another order, even of nearly the same energy, can halve or double a heavy mass.", "Values are capped at 50 mₑ. A heavier mass is only rough, and the interpolation's noise can make it far too light.", "These masses can depend strongly on the U, and with the same U two codes differed by a quarter in one of our tests. Real carriers in such a crystal may hop as small polarons, which are left out.", "Coordinates of k are in the reciprocal axes of the conventional cell.", "The remaining notes are on the crystal's structure and ground state.", "In our tests on five chlorides and bromides, the gap in r²SCAN with a U was up to 1.5 eV too narrow.", "r²SCAN+U+rVV10 can choose the wrong magnetic order, or give one to a crystal that really has none."], "caution": "Some of these results are doubtful; see the notes after them.", "structure": {"cell": {"a": 9.638, "b": 9.142, "c": 13.19, "beta": 111.12}, "sites": [["Li", "4e", 0, 0.2152, 0.25], ["Fe", "8f", 0.224, 0.1305, 0.916], ["Br", "8f", 0.0638, 0.3376, 0.9155], ["Br", "8f", 0.1117, 0.094, 0.4307], ["Br", "8f", 0.2164, 0.3715, 0.243]], "relaxed_in": "r²SCAN+U+rVV10 (U = 2.5 eV on Fe)", "starting_structure": "a guess, made by putting other elements into another crystal's structure, and relaxing or resizing it with learned potentials"}, "values": {"electron_mass_mₑ": "over 50", "electron_masses_by_direction_mₑ": {"along a": "over 50", "normal to the ab plane": "over 50", "along b": "over 50"}, "electron_density_of_states_mass_mₑ": 23, "effective_density_of_conduction_states_at_300_K_per_cm3": 2.8e+21, "conduction_bottom_at": "near k = (0.12, 0.53, 0.43)", "distance_to_the_next_conduction_band_of_its_spin_eV": 0.96, "hole_mass_mₑ": 21, "hole_masses_by_direction_mₑ": {"at 6° from a": 14, "along b": 16, "at 6° from the normal to the ab plane": "over 50"}, "hole_density_of_states_mass_mₑ": 12, "effective_density_of_valence_states_at_300_K_per_cm3": 1e+21, "valence_top_at": "zone-boundary point k = (0.5, 0.5, −0.5)", "distance_to_the_next_valence_band_of_its_spin_eV": 0.1}, "ground_state": {"method": "r²SCAN+U+rVV10", "program": "dft", "energy_above_hull_meV_per_atom": 75, "magnetic_order": "antiferromagnetic"}, "notes_on_the_results": {"notes": ["The conduction band comes within 0.02 eV of its bottom at the zone-boundary point k = (0, 0, 0.5) too.", "Electrons, whose edge lies at a point near k = (0.12, 0.53, 0.43): 310 mₑ along a, 920 normal to the ab plane and 1300 along b, with a harmonic mean of 600. Their band comes within 0.02 eV of that edge at the zone-boundary point k = (0, 0, 0.5), where the gap counts as direct. Their density-of-states mass, with all bands and valleys, is 23.2 mₑ. At the edge's own wavevector, the next band of its spin lies 1.00 eV higher. Among the states within 0.1 eV of the edge, that vertical distance falls to about 0.96 eV.", "The valence band comes within 0.02 eV of its top at the zone-boundary point k = (0, 0, 0.5) too.", "Holes, whose edge lies at the zone-boundary point k = (0.5, 0.5, −0.5): 13.6 mₑ at 6° from a, 16.4 along b and 100 at 6° from the normal to the ab plane, with a harmonic mean of 20.8. Their band comes within 0.02 eV of that edge at the zone-boundary point k = (0, 0, 0.5), where the gap counts as direct. Their density-of-states mass, with all bands and valleys, is 11.8 mₑ. At the edge's own wavevector, the next band of its spin lies 0.27 eV lower. Among the states within 0.1 eV of the edge, that vertical distance falls to about 0.10 eV.", "HSE06 puts the conduction bottom at zone-boundary point k = (0.5, 0.5, −0.5), so the electrons' masses may differ from these.", "The remaining notes are on the crystal's structure and ground state.", "The crystal's relaxation moved far from the starting structure."], "on_the_method": {"known_error": "We have no test on magnets or on bands as narrow as its electrons' and holes', whose masses depend strongly on the functional and the U, and whose real carriers often hop as small polarons."}}, "run_times": {"this_property": ["r²SCAN+U+rVV10 single point with band energies, 5 runs (18 atoms, 75 k-points, spin-polarised): from 28 s (bands at 2 k-points) to 2.6 min (bands at 320 k-points) on 16 vCPUs (Intel Xeon), summing to 7.7 min.", "BoltzTraP2, band interpolation and Boltzmann transport (18 atoms, 14 bands, 300 irreducible k-points): 4 s on 4 vCPUs (Intel Xeon).", "Together these used 2.1 vCPU-hours."]}}